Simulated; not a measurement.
{"formula": "Y2O3", "space_group": "Ia-3", "property": "point defect", "of": {"defect": "Ge on Y's site", "site": ["Y", "8a", 0, 0, 0]}, "method": {"name": "r²SCAN supercell at one k-point, searched from several starting structures in PBEsol, corrected for its size, and set against HSE06's band edges, with the energies of the states that are stable or nearly so from a larger supercell of 160 atoms", "program": "VASP 6.6.1, with our DFT code for the band edges and the permittivity, and pydefect 0.10.1 for the correction", "known_error": "Twenty donors' levels were 0.15 eV from measured ones on average, but the seven deeper than 0.1 eV were 0.4 off and the worst 1.4; formation energies were 0.5 eV off for Schottky and Frenkel pairs, nearly all in halides, and a like calculation of neutral oxygen vacancies was 0.8 eV off; those tests had no larger supercell."}, "notes": ["Only the nearest neighbours are listed, so longer bonds may be left out. An element's sites are numbered in the order in which the structure lists them. HSE06 often makes so wide a gap too narrow, by a few tenths of an eV or, in the widest, by over 2 eV, so levels may lie further from one edge or both than is given, and one just inside the true gap may be missed. The edges' error also passes into the formation energies of charged states, and of those with a shallow or localised carrier.", "The remaining notes are on the crystal's structure and ground state.", "The gap in r²SCAN is typically 20 to 30% too narrow, by our tests."], "caution": "The crystal's structure or ground state is in some doubt; see the notes after the results.", "values": {"host_band_gap_eV": 5.65, "stable_charges": [1, -1], "transition_levels": [{"charges": "+1/-1", "above_valence_band_eV": 3.61, "below_conduction_band_eV": 2.04}], "formation_energy_with_fermi_level_at_valence_band_top_eV": {"+1": -1.46, "0": 2.65, "-1": 5.76}, "formation_energy_with_fermi_level_in_mid_gap_eV": 1.37, "growth_for_these_energies": {"favours_the_defect": "most", "chemical_potentials_from_elements_at_0_K_eV": {"Ge": 0.0, "Y": -5.12}, "in_equilibrium_with": ["elemental Ge", "solid Y₄GeO₈ (structure by analogy)"]}, "capture_of_a_carrier": {"charge_before": -1, "captures": "hole", "zero_phonon_line_eV": 3.11, "relaxation_energy_eV": 1.27, "mean_phonon_energy_meV": 50, "huang_rhys_factor": 25.4, "classical_barrier_to_nonradiative_capture_eV": 0.67, "emission_peak_if_radiative_eV": 1.85, "emission_width_at_300_K_eV": 0.69}}, "structure": {"cell": {"a": 10.61}, "sites": [["Y", "8a", 0, 0, 0], ["Y", "24d", 0.2826, 0, 0.25], ["O", "48e", 0.0983, 0.1408, 0.6299]], "relaxed_in": "r²SCAN", "starting_structure": "a measured one from the Crystallography Open Database"}, "ground_state": {"method": "r²SCAN", "program": "our DFT code", "energy_above_hull_meV_per_atom": 0, "magnetic_order": "none"}, "notes_on_the_results": {"notes": ["Charges from +1 to −1 were calculated, in a supercell of 80 atoms whose images lie 10.6 Å apart. There, at one mean-value k-point, away from Γ, VASP relaxed 24 defect structures with PBEsol, and then, with r²SCAN, the best at each charge that the defect held. A relaxation stops, often at its first step in the second functional, once it is predicted to gain under 4 meV more in the first or 8 meV in the second, and that gain is counted. One that runs out of steps may have up to 50 meV left. The size correction (after Kumagai and Oba) uses a static permittivity of 12.8. Each of two sites of Y had its own search through the charges. The numbers here are for the site Y1, on which the defect costs least in r²SCAN, to within 0.05 eV, at a charge of −1.", "Aligned by the mean electrostatic potential, HSE06's valence-band top lies 0.74 eV below r²SCAN's, and its conduction-band bottom 0.24 eV above r²SCAN's, whose gap is 4.67 eV with the supercell's settings. Unless it is said below, a deep level stays put while those edges move, so its depth changes by that edge's shift.", "With r²SCAN, VASP also relaxed the states that are stable or nearly so in a larger supercell, of 160 atoms whose images lie 15.0 Å apart, and corrected them likewise. That changed their energies by −0.02 eV at +1, −0.08 eV at 0 and −0.01 eV at −1. The results include those changes, while the structures, the relaxation that follows a capture and any other state's energy are the first cell's. Counting from the valence-band top, the first cell alone gave (+1/−1) at 3.61 eV.", "The level (+1/−1) takes more than one electron at once (negative U), and there the charge 0 lies 0.50 eV higher.", "At a charge of +1, it has 6 O at 1.99 Å, where Y had 6 O at 2.28 Å. At a charge of −1, it has 3 O at 2.06 to 2.25 Å, where Y had 6 O at 2.28 Å (of which 3 O are now 2.59 to 2.81 Å away), and lies 0.3 Å off the site.", "At a charge of −1 the defect can capture a hole from the valence-band top, which frees 3.11 eV. The atoms then move, by 4.0 amu^½ Å in mass-weighted distance, and give 1.27 eV to phonons, so the emission peaks at 1.85 eV. Of that relaxation, 0.33 eV is the correction for the cell's size, mostly for the ions' polarisation beyond it. The motion and its forces are only those within the cell. By the forces that set off that motion, the phonons' mean energy is 50 meV, and so the Huang–Rhys factor is 25. That makes the band 0.59 eV wide at half its height in the cold, and 0.69 eV at 300 K. The two states' parabolas cross 0.67 eV up, which is the classical barrier to capture without light. Any error in HSE06's gap passes into these energies. This capture is at the level (0/−1), 3.11 eV above the valence-band top and 2.54 eV below the conduction-band bottom. That isn't among the levels above, since the state at a charge of 0 misses being stable by 0.50 eV where it comes nearest. In that state, with one unpaired electron and 38% of the atoms' spin on one Ge, it has 6 O at 2.01 to 2.43 Å, where Y had 6 O at 2.28 Å. Stiff modes rule the phonons' mean energy, so the Huang–Rhys factor is a lower bound. The hole is taken from its band's edge, though by this method it first traps itself in this crystal, by 0.51 eV, which would lower the zero-phonon line by as much. In our tests in GaN, this method's emission peaks were 0.15 to 0.9 eV too low.", "The levels on the other site are only for information, and are from r²SCAN's energies in the first supercell, counted from HSE06's valence-band top. On Y2 it costs as much in mid-gap, and has (+1/−1) at 3.67 eV.", "O₂ is taken as no richer than at 1000 K and 1 bar, and all else is at 0 K. With the Fermi level less than 1.46 eV above the valence-band top its energy is below zero, so it would form until it had pushed the Fermi level back.", "The functionals r²SCAN, HSE06 and DD-RSH-CAM agree that this defect can turn positive (a donor level) or negative (an acceptor level), and that it is stable at a charge of +1 and −1. A level counts here however deep it is, and needn't dope the crystal. The one level that can be compared is (+1/−1): r²SCAN, HSE06 and DD-RSH-CAM put it 64%, 62% and 65% of the way up their gaps, and differ by 3% of the gap. These results aren't independent: each hybrid starts from r²SCAN's structures and spins and tries no other charge, and r²SCAN takes HSE06's band edges.", "Across a series of dopants on Y's site in this crystal, r²SCAN, HSE06 and DD-RSH-CAM mostly agree on the trend of the levels that all three give as values. Among 10 dopants, 11 pairs of those levels have the same charges and lie at least 5% of the gap apart in some functional, and all three put 9 of these pairs in the same order. That leaves out any level that one of them doesn't settle, on which they may agree less. On whether a dopant can turn positive, negative, both or neither anywhere in the gap, they agree for 6 of the 8 whose stable charges all three give.", "The remaining notes are on the crystal's structure and ground state.", "Only estimates put some other structures of this formula higher, so one may still be lower. They rest partly on a stored DFT result in ABINIT's r²SCAN, shifted by a fit to the scale of our DFT code's r²SCAN, and partly on structures that a learned potential relaxed, and DFT didn't."]}, "run_times": {"this_property": ["Our DFT code, r²SCAN single point (40 atoms, 3×3×3 k-mesh): 11 s on 4 vCPUs (Intel Xeon 6975P-C).", "Our DFT code, HSE06 single point with band energies (40 atoms, 2×2×2 k-mesh, bands at 2 k-points): 1.7 min on 16 vCPUs (AMD EPYC).", "Our DFT code, r²SCAN single point with band energies (40 atoms, 32 k-points, bands at 4 k-points): 79 s on 4 vCPUs (AMD EPYC 7R43).", "Our DFT code, r²SCAN DFPT Γ-point phonons, permittivity and Born charges with their ground state (40 atoms, 3×3×3 k-mesh, further k-points of its own for the field's response): 6 s on one H100 GPU.", "pydefect, finite-size charge corrections, 25 runs: 2 to 4 s each on 4 vCPUs, summing to 55 s.", "Its runs, timed or not, include those on the perfect crystal, and any on an element, but not those behind its hull of competing phases."]}}